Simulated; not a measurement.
{"formula": "KTaS4", "space_group": "C2/c", "property": "band gap under pressure", "method": {"name": "r²SCAN+rVV10, from cells of slightly less and more volume with the shape and atoms relaxed, at 0 K", "program": "dft", "known_error": "In our tests of r²SCAN on nine mostly stiff crystals without moments, the gap's dE/d ln V was on average 1.0 eV from the measured one and its dE/dP 7 meV per GPa, though a soft crystal's error per GPa can be many times that."}, "notes": ["The slopes leave out spin–orbit coupling, which can change them.", "The remaining notes are on the crystal's structure and ground state.", "The gap in r²SCAN+rVV10 is typically 20 to 30% too narrow, by our tests."], "caution": "Some of these results are doubtful; see the notes after them.", "structure": {"cell": {"a": 7.744, "b": 12.218, "c": 6.527, "beta": 92.62}, "sites": [["K", "4e", 0, 0.1339, 0.25], ["Ta", "4e", 0, 0.5603, 0.25], ["S", "8f", 0.1064, 0.2621, 0.6588], ["S", "8f", 0.2079, 0.4765, 0.0286]], "relaxed_in": "r²SCAN+rVV10", "starting_structure": "a calculated one from the Alexandria database"}, "values": {"gap_slope_with_pressure_meV_per_GPa": -95.7, "gap_slope_with_log_volume_eV": 1.48, "least_direct_gap_slope_with_log_volume_eV": null, "hydrostatic_bulk_modulus_GPa": 15.5}, "ground_state": {"method": "r²SCAN+rVV10", "program": "dft", "energy_above_hull_meV_per_atom": 49, "band_gap_eV": 1.12, "band_gap_with_spin_orbit_eV": 1.13, "magnetic_order": "none"}, "notes_on_the_results": {"notes": ["With 2% less and more volume (steps of 0.02 in ln V), and the shape and atoms relaxed, the pressure changes by +0.33 and −0.29 GPa, which is a bulk modulus of 15.5 GPa. Each 1% of volume changes a by 0.19%, b by 0.82% and c by 0.00%, and the angles too.", "The r²SCAN+rVV10 gap changes by −30 meV when squeezed and by +29 meV when stretched, so dE/d ln V is 1.48 eV and dE/dP is −95.7 meV per GPa.", "The least direct gap changes by −9 meV when squeezed and by −2 meV when stretched. Those make no single slope. The squeezed side alone gives a dE/d ln V of 0.46 eV and the stretched side −0.08, and neither counts as a result."]}, "run_times": {"this_property": ["r²SCAN+rVV10 relaxation in a fixed cell, 7 runs (12 atoms, 120 k-points): from 12 s (3 steps) to 85 s (6 steps) on 16 vCPUs (Intel Xeon), summing to 4.3 min.", "r²SCAN+rVV10 single point with band energies, 2 runs (12 atoms, 36 k-points, bands at 27 k-points): 12 to 13 s each on 4 vCPUs (Intel Xeon).", "r²SCAN+rVV10 single point with band energies (12 atoms, 36 k-points, bands at 27 k-points): 6 s on 16 vCPUs (Intel Xeon).", "Together these used 72 vCPU-minutes."]}}